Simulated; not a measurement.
{"formula": "Tl6CdI2Br6", "space_group": "Fm-3m", "property": "electric field gradients and quadrupole couplings", "method": {"name": "r²SCAN+rVV10", "program": "dft", "known_error": "In our tests on 74 crystals, 83 quadrupole couplings of various elements lay typically 10% from the measured ones, and within 25% four times in five, though small ones can be far off."}, "notes": ["The gradients are for atoms at rest. Vzz is the tensor's principal value of largest size. A coupling is the size of eQVzz/h, for the isotope's tabulated quadrupole moment Q (Stone, IAEA, INDC(NDS)-0833, 2021).", "Spin–orbit coupling is left out, which can move the gradients at and beside Tl and I. In our tests it moved some heavy elements' by next to nothing, and Bi's in Bi₂Se₃ by over half.", "We haven't compared a gradient at Tl with measurement, so the known error doesn't cover it.", "The remaining notes are on the crystal's structure and ground state.", "Without spin–orbit coupling, the gap in r²SCAN+rVV10 of a halide of Tl or Pb is typically about 10% too narrow.", "With spin–orbit coupling a gap in r²SCAN+rVV10 is usually too narrow, so it needn't be nearer the real one than the gap without."], "caution": "Some of these results are doubtful; see the notes after them.", "structure": {"cell": {"a": 13.351}, "sites": [["Tl", "24d", 0, 0.25, 0.25], ["Cd", "4a", 0, 0, 0], ["I", "8c", 0.25, 0.25, 0.25], ["Br", "24e", 0.2115, 0, 0]], "relaxed_in": "r²SCAN+rVV10", "starting_structure": "a calculated one, made by putting other elements into a structure from the Materials Project or the Crystallography Open Database and relaxing it with the learned potential PET-OMat"}, "values": {"sites": {"Tl": {"Vzz_1e21_V_per_m2": 10.3, "asymmetry": 0.94}, "Cd": {"Vzz_1e21_V_per_m2": 0.0}, "I": {"Vzz_1e21_V_per_m2": 0.0}, "Br": {"Vzz_1e21_V_per_m2": 8.43, "asymmetry": 0.0, "Vzz_axis": "along ⟨100⟩ (towards a neighbouring Cd)", "isotope": "79Br", "quadrupole_coupling_size_MHz": 62.9, "highest_NQR_line_MHz": 31.4}}}, "ground_state": {"method": "r²SCAN+rVV10", "program": "dft", "energy_above_hull_meV_per_atom": 73, "magnetic_order": "none"}, "notes_on_the_results": {"notes": ["Among the atoms of Br, Vzz lies along 3 different directions.", "By Löwdin's projections, Br's p orbital along the axis of Vzz holds 1.83 electrons, and the two across it 1.82 each on average. These counts move charge from anions to cations, so they compare only between sites with like neighbours, and to about 0.03 electron. In our tests an imbalance of under 0.2 electron followed the gradient poorly.", "Where the asymmetry is near 1, Vzz's sign and axis say little."]}, "run_times": {"this_property": ["r²SCAN+rVV10 single point with electric field gradients (15 atoms, 4×4×4 k-mesh): 37 s on 4 vCPUs (Intel Xeon).", "r²SCAN+rVV10 single point (15 atoms, 4×4×4 k-mesh): 52 s on 4 vCPUs (Intel Xeon).", "Together these used 5.9 vCPU-minutes."]}}